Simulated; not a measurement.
{"formula": "Y2Mo3Si4", "space_group": "P2_1/c", "property": "surface energy and work function", "of": {"face": "(0 1 0)", "termination": "YMo, with Si at 0.24 Å beneath it as cut"}, "method": {"name": "r²SCAN on a slab", "program": "dft", "known_error": "In our r²SCAN tests, work functions were 0.2 eV too low on average and up to 0.7 (37 faces of 16 crystals), and five elements' mean surface energies within 21% of measurement; compounds' are untested."}, "notes": ["The surface stress is rough: in our test on one face of a metal, it went from 0.8 to 1.9 N/m with the mesh and the thickness.", "The cut breaks 13.7 Mo–Si (2.53 to 2.69 Å), 13.7 Y–Si (2.82 to 2.89 Å), 9.2 Y–Mo (3.23 to 3.28 Å), 4.6 Mo–Mo (3.06 Å) and 4.6 Y–Y (3.55 Å) bonds per nm², for the two new faces together.", "The slab is bare and stoichiometric. A learned potential (PET-OMat) chose its cut and starting positions, from which r²SCAN relaxed it. A reconstruction may have been missed, and no other thickness was tried.", "The remaining notes are on the crystal's structure and ground state.", "A real form can lie above another if it is made at high pressure or temperature. DFT can also misrank two forms, as r²SCAN puts rutile above anatase, and hcp Co above bcc."], "caution": "The crystal's structure or ground state is in some doubt; see the notes after the results.", "structure": {"cell": {"a": 6.848, "b": 6.913, "c": 6.737, "beta": 108.86}, "sites": [["Y", "4e", 0.3088, 0.17, 0.4374], ["Mo", "2a", 0, 0, 0], ["Mo", "4e", 0.2497, 0.6624, 0.2513], ["Si", "4e", 0.0056, 0.6313, 0.8727], ["Si", "4e", 0.4094, 0.5454, 0.6307]], "relaxed_in": "r²SCAN", "starting_structure": "a calculated one from the Materials Project", "slab": {"atoms": 36, "thickness_A": 13.8, "surface_cell": {"a": 6.74, "b": 6.85, "gamma": 108.9}}}, "values": {"surface_energy_J_per_m2": 2.12, "work_function_eV": 3.26, "tensile_surface_stress_averaged_over_directions_N_per_m": 2.0, "outer_atoms_move_out_from_slab_middle_A": {"Mo": -0.26, "Y": 0.08}}, "ground_state": {"method": "r²SCAN", "program": "dft", "energy_above_hull_meV_per_atom": 7, "magnetic_order": "none"}, "notes_on_the_results": {"notes": ["The remaining notes are on the crystal's structure and ground state.", "The crystal lies 7 meV per atom above another structure of this formula, one built by analogy with a form of Lu₂Mo₃Si₄, in space group Pnma."]}, "run_times": {"this_property": ["The learned potential PET-OMat, first guess at the structure, which DFT may not use (18 atoms): 8 s on 4 vCPUs (AMD EPYC).", "The learned potential PET-OMat, screening and relaxations of candidate slabs, 3 runs (at most 112 atoms): from 51 s (1 face) to 3.8 min (15 faces) on 16 vCPUs (Intel Xeon), summing to 5.8 min.", "r²SCAN relaxation in a fixed cell, 4 runs (cell with vacuum): from 46 s (36 atoms, 36 k-points, 4 steps) to 2.2 min (72 atoms, 18 k-points, 6 steps) on 16 vCPUs (AMD EPYC), summing to 5.1 min.", "r²SCAN single point, 8 runs: from 28 s (18 atoms, 720 k-points) to 2.0 min (72 atoms, 32 k-points, cell with vacuum) on 16 vCPUs (AMD EPYC), summing to 7.8 min.", "Together these used 5.0 vCPU-hours.", "These runs were for 4 cuts of its faces together."]}}